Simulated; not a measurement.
{"formula": "V4ZnC2Sb", "space_group": "P-6m2", "property": "relaxed structure and formation energy", "method": {"name": "r²SCAN", "program": "dft", "known_error": "On magnetic metals in our tests, it missed measured formation enthalpies by 0.08 eV per atom and volumes by 2% on average. Its competing phases and elements may have used any of our builds. Put on one zero, their energies agreed within 0.13 meV per atom in nine of ten, but about one magnetic run in fifty ended in another state."}, "notes": ["A learned potential took the relaxation's first steps, and DFT finished it. No distortion of lower symmetry was looked for, except any that an order of spins or orbitals brings, so the crystal may be unstable against one.", "The values with spin–orbit coupling rest on a further run, with no atom moved and the spins started along c. All the others leave it out.", "The hull is built from a list of measured and predicted phases of these elements, in the same method. Most of those were relaxed by a learned potential and then loosely by DFT, which in a few left the potential's cell as it was.", "In our tests the cohesive energies of 22 transition metals missed by 0.4 eV per atom on average, and a compound carries its elements' errors in proportion.", "The states at the Fermi level are averaged over about 0.1 eV.", "A label such as V1 counts that element's sites, in the structure's order.", "Our list of phases has no other structure of this formula, so none was compared.", "r²SCAN can give a metal moments that are too large, or that the real one lacks, and can choose the wrong order."], "values": {"formation_energy_eV_per_atom": -0.339, "energy_above_hull_meV_per_atom": 123, "cohesive_energy_eV_per_atom": 5.08, "band_gap_eV": 0.0, "states_at_fermi_level_per_eV_per_atom": 0.47, "unenhanced_sommerfeld_coefficient_mJ_per_K2_per_mol_of_atoms": 1.11, "density_g_per_cm3": 6.74, "volume_Å3_per_atom": 12.77, "magnetic_order": "antiferromagnetic", "kind_of_order_is_decided_in_this_method": true, "net_moment_μB_per_formula_unit": 0.0, "formation_energy_with_spin_orbit_eV_per_atom": -0.338, "band_gap_with_spin_orbit_eV": 0.0, "states_at_fermi_level_with_spin_orbit_per_eV_per_atom": 0.47, "dimensions_of_bonding": 3, "is_polar": false, "nearest_neighbours_Å": {"V–C": 2.03, "V–Zn": 2.75, "V–Sb": 2.8}, "neighbours": {"V1": "3 C at 2.06 Å, 9 V (3 at 2.72 and 6 at 3.05 Å) and 3 Sb at 2.80 Å", "V2": "3 C at 2.03 Å, 9 V (3 at 2.72 and 6 at 3.05 Å) and 3 Zn at 2.75 Å", "Zn": "6 V at 2.75 Å and 6 Zn at 3.05 Å [anticuboctahedron]", "C": "6 V (3 at 2.03 and 3 at 2.06 Å) [CV₆ octahedron, angles 84 to 97°]", "Sb": "6 V at 2.80 Å and 6 Sb at 3.05 Å [anticuboctahedron]"}, "lowest_mixture_of_other_formulas": [{"formula": "V6C5", "space_group": "P3_112", "share_of_atoms": 0.458, "formation_energy_eV_per_atom": -0.662, "structure_is_from": "the Materials Project"}, {"formula": "VSb", "space_group": "Cmcm", "share_of_atoms": 0.25, "formation_energy_eV_per_atom": -0.275, "structure_is_from": "the Materials Project"}, {"formula": "VZn3", "space_group": "Pm-3m", "share_of_atoms": 0.167, "formation_energy_eV_per_atom": -0.106, "structure_is_from": "the Materials Project"}, {"formula": "V2C", "space_group": "Pnma", "share_of_atoms": 0.125, "formation_energy_eV_per_atom": -0.572, "structure_is_by_analogy": true}], "energy_above_that_mixture_meV_per_atom": 123}, "structure": {"cell": {"a": 3.045, "c": 12.72}, "sites": [["V", "2g", 0, 0, 0.3291], ["V", "2h", "1/3", "2/3", 0.166], ["Zn", "1a", 0, 0, 0], ["C", "2i", "2/3", "1/3", 0.2452], ["Sb", "1d", "1/3", "2/3", 0.5]], "relaxed_in": "r²SCAN", "before_relaxation": {"source": "a calculated one from the Open Quantum Materials Database", "space_group": "P-6m2", "cell": {"a": 3.06, "c": 12.691}, "sites": [["V", "2g", 0, 0, 0.3302], ["V", "2h", "1/3", "2/3", 0.1684], ["Zn", "1a", 0, 0, 0], ["C", "2i", "2/3", "1/3", 0.2477], ["Sb", "1d", "1/3", "2/3", 0.5]]}}, "notes_on_the_results": {"notes": ["Through its 3 C, each V shares edges with 3 V, and corners with 9 V (V–C–V 96 to 179°). That count leaves out Zn and Sb.", "The formation energy is relative to bcc V, hcp Zn, graphite and rhombohedral Sb.", "The V₂C in the mixture lies 9 meV per atom below a measured form, which is in space group Pbcn (COD 1533881)."]}, "run_times": {"relaxation_and_ground_state": ["The learned potential PET-OMat, first guess at the structure, which DFT may not use (8 atoms): 14 s on 4 vCPUs (AMD EPYC).", "r²SCAN single point, 8 runs (8 atoms): from 14 s (676 k-points, light settings) to 69 s (676 k-points, spin-polarised, light settings) on 4 vCPUs (Intel Xeon), summing to 4.3 min.", "r²SCAN single point, 14 runs (16 atoms, spin-polarised): from 7 s (338 k-points, light settings) to 87 s (512 k-points) on 16 vCPUs, summing to 6.8 min.", "r²SCAN relaxation, 4 runs (spin-polarised, 5 steps): from 16 s (8 atoms, 432 k-points) to 99 s (16 atoms, 512 k-points) on 16 vCPUs (Intel Xeon), summing to 3.3 min.", "r²SCAN single point, 2 runs (8 atoms, 676 k-points, spin-polarised, light settings): 4.2 to 6.1 min each on 4 vCPUs (Intel Xeon).", "r²SCAN single point with band energies (16 atoms, 512 k-points, bands at 240 k-points, spin-polarised): 2.9 min on 16 vCPUs (Intel Xeon).", "r²SCAN single point with density of states (16 atoms, 120 k-points, 960-point k-mesh for the density of states, spin-polarised): 46 s on 16 vCPUs (Intel Xeon).", "r²SCAN+SOC single point with density of states (16 atoms, 120 k-points, 960-point k-mesh for the density of states): 54 s on 16 vCPUs (AMD EPYC).", "Together these used 4.9 vCPU-hours."]}}